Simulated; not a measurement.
{"formula": "Sc4AuGeC", "space_group": "Cmcm", "property": "relaxed structure and formation energy", "method": {"name": "r²SCAN", "program": "our DFT code", "known_error": "On alloys and other crystals with few anions or none in our tests, it missed measured formation enthalpies by 0.05 eV per atom and volumes by 1.5% on average. Its competing phases and elements may have used any of our builds. Put on one zero, their energies agreed within 0.13 meV per atom in nine of ten, but about one magnetic run in fifty ended in another state."}, "notes": ["A learned potential took the relaxation's first steps, and DFT finished it. No distortion of lower symmetry was looked for, except any that an order of spins or orbitals brings, so the crystal may be unstable against one.", "The values with spin–orbit coupling rest on a further run, with no atom moved. All the others leave it out. In our tests on six compounds, our DFT code and VASP differed by 0.01 eV per atom on average in the coupling's effect on the formation energy.", "The hull is built from a list of measured and predicted phases of these elements, in the same method. Most of those were relaxed by a learned potential and then loosely by DFT, which in a few left the potential's cell as it was.", "In our tests the cohesive energies of 22 transition metals missed by 0.4 eV per atom on average, and a compound carries its elements' errors in proportion.", "The states at the Fermi level are averaged over about 0.1 eV.", "A label such as Sc1 counts that element's sites, in the structure's order.", "Our list of phases has no other structure of this formula, so none was compared."], "values": {"formation_energy_eV_per_atom": -0.773, "energy_above_hull_meV_per_atom": 81, "cohesive_energy_eV_per_atom": 5.21, "band_gap_eV": 0.0, "states_at_fermi_level_per_eV_per_atom": 0.44, "unenhanced_sommerfeld_coefficient_mJ_per_K2_per_mol_of_atoms": 1.05, "density_g_per_cm3": 5.7, "volume_Å3_per_atom": 19.19, "magnetic_order": "none", "formation_energy_with_spin_orbit_eV_per_atom": -0.788, "band_gap_with_spin_orbit_eV": 0.0, "states_at_fermi_level_with_spin_orbit_per_eV_per_atom": 0.47, "dimensions_of_bonding": 3, "is_polar": false, "nearest_neighbours_Å": {"Sc–C": 2.22, "Sc–Au": 2.67, "Sc–Ge": 2.76}, "neighbours": {"Sc1": "1 C at 2.30 Å, 3 Au (1 at 2.67 and 2 at 3.16 Å), 2 Ge at 3.19 Å and 4 Sc at 3.20 Å", "Sc2": "1 C at 2.28 Å, 3 Ge (1 at 2.76 and 2 at 3.17 Å), 2 Au at 3.17 Å and 4 Sc at 3.18 Å", "Sc3": "2 C at 2.22 Å (180° apart), 2 Ge at 2.84 Å, 2 Au at 2.89 Å and 8 Sc at 3.13 to 3.20 Å", "Au": "9 Sc at 2.67 to 3.17 Å", "Ge": "9 Sc at 2.76 to 3.19 Å", "C": "6 Sc (4 at 2.22, 1 at 2.28 and 1 at 2.30 Å) [CSc₆ octahedron]"}, "shortest_distances_of_other_pairs_Å": {"Au–Ge": 3.63}, "lowest_mixture_of_other_formulas": [{"formula": "Sc3GeC", "space_group": "Pm-3m", "share_of_atoms": 0.714, "formation_energy_eV_per_atom": -0.851, "structure_is_by_analogy": true}, {"formula": "ScAu", "space_group": "Cmcm", "share_of_atoms": 0.286, "formation_energy_eV_per_atom": -0.86, "structure_is_by_analogy": true}], "energy_above_that_mixture_meV_per_atom": 81}, "structure": {"cell": {"a": 6.289, "b": 13.641, "c": 6.263}, "sites": [["Sc", "4c", 0, 0.0814, 0.25], ["Sc", "4c", 0, 0.4173, 0.25], ["Sc", "8d", 0.25, 0.25, 0], ["Au", "4c", 0, 0.8859, 0.25], ["Ge", "4c", 0, 0.6198, 0.25], ["C", "4c", 0, 0.2503, 0.25]], "relaxed_in": "r²SCAN", "before_relaxation": {"source": "a calculated one from the Alexandria database", "space_group": "Cmcm", "cell": {"a": 6.307, "b": 13.756, "c": 6.284}, "sites": [["Sc", "4c", 0, 0.0824, 0.25], ["Sc", "4c", 0, 0.4171, 0.25], ["Sc", "8d", 0.25, 0.25, 0], ["Au", "4c", 0, 0.8865, 0.25], ["Ge", "4c", 0, 0.6196, 0.25], ["C", "4c", 0, 0.2509, 0.25]]}}, "notes_on_the_results": {"notes": ["The formation energy is relative to hcp Sc (ferromagnetic in r²SCAN, unlike the real metal; the moments lower that metal by about 40 meV per Sc atom), fcc Au, diamond Ge and graphite.", "The ScAu in the mixture lies 5 meV per atom below a measured form, which is in space group Pm-3m (COD 1510291).", "No lower state came from starting with parallel spins."]}, "run_times": {"relaxation_and_ground_state": ["The learned potential PET-MAD, first guess at the structure, which DFT may not use (14 atoms): 7 s on 4 vCPUs (AMD EPYC).", "Our DFT code, r²SCAN single point, 2 runs (14 atoms): 16 s (128 k-points, light settings) and 26 s (36 k-points, spin-polarised) on 4 vCPUs (Intel Xeon).", "Our DFT code, r²SCAN single point, 3 runs (14 atoms): from 7 s to 14 s (both of those: 128 k-points, spin-polarised, light settings) on 16 vCPUs, summing to 32 s.", "Our DFT code, r²SCAN relaxation (14 atoms, 144 k-points, 5 steps): 13 s on 16 vCPUs (Intel Xeon).", "Our DFT code, r²SCAN single point with band energies (14 atoms, 200 k-points, bands at 166 k-points): 15 s on 16 vCPUs (Intel Xeon).", "Our DFT code, r²SCAN single point with density of states (14 atoms, 90 k-points, 720-point k-mesh for the density of states): 13 s on 16 vCPUs (Intel Xeon).", "Our DFT code, r²SCAN+SOC single point with density of states (14 atoms, 90 k-points, 720-point k-mesh for the density of states): 44 s on 16 vCPUs (Intel Xeon).", "Together these used 34 vCPU-minutes."]}}